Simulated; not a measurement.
{"formula": "TmWO4Br", "space_group": "P-1", "property": "refractive index and optical absorption", "method": {"name": "r²SCAN by independent particles, moved to HSE06's gap, without excitons, local fields, phonons or spin–orbit coupling", "program": "our DFT code", "known_error": "We have no test with 4f electrons held in the core, and in our tests on 54 other crystals with direct gaps over 1.2 eV, it missed the refractive index measured below the gap by 3% on average."}, "notes": ["If p, d or f levels of W form a band edge, spin–orbit coupling mixes them, which can brighten a weak or forbidden transition, though not one that parity forbids. The 4f electrons of Tm are held in the core, so every transition from or to them is missing, and the real crystal can absorb light below these onsets.", "The onsets share the error of HSE06's gap. In our tests on 25 oxides of early transition metals to which it gave 2 to 4 eV, HSE06 missed the measured gap, mostly an edge of absorption, by 0.4 eV on average, and was usually too wide.", "Coordinates of k are in the reciprocal axes of the conventional cell.", "The remaining notes are on the crystal's structure and ground state.", "Tm is calculated as trivalent, with its 4f electrons held in the core, so their moment and levels are left out. Its PAW file is pslibrary's, regenerated with an added f projector that was set by agreement with VASP.", "Tm's empty 4f level may really lie below the conduction band, and narrow the gap.", "The gap in r²SCAN is usually too narrow, unless a real 4f level lies inside it.", "The ground state's values with spin–orbit coupling are our DFT code's without it, plus the changes that VASP finds in r²SCAN, since our DFT code can't add it with our PAW files that hold 4f electrons in the core."], "caution": "Some of these results are doubtful; see the notes after them.", "values": {"refractive_index_at_long_wavelengths": 1.96, "electronic_permittivity": 3.85, "refractive_index_at_589_nm": 2.01, "refractive_index_at_589_nm_by_polarisation": {"at 16° from b": 1.95, "at 21° from a": 2.01, "perpendicular to the ab plane": 2.05}, "birefringence_at_long_wavelengths": 0.096, "birefringence_at_589_nm": 0.105, "abbe_number": 31, "onset_of_direct_absorption_at_1_per_μm_eV": 4.56, "onset_above_band_gap_eV": 0.89, "onset_of_direct_absorption_at_10_per_μm_eV": 5.09, "direct_absorption_at_589_nm_per_μm": 0, "efficiency_of_an_ideal_solar_cell_0.5_μm_thick_by_direct_absorption_percent": 0.0}, "structure": {"cell": {"a": 6.906, "b": 7.16, "c": 10.757, "alpha": 102.12, "beta": 108.46, "gamma": 95.4}, "sites": [["Tm", "2i", 0.1238, 0.3341, 0.2353], ["Tm", "2i", 0.1701, 0.0971, 0.7315], ["W", "2i", 0.2233, 0.817, 0.1331], ["W", "2i", 0.2675, 0.5831, 0.6254], ["O", "2i", 0.09, 0.0092, 0.1869], ["O", "2i", 0.1535, 0.6241, 0.1986], ["O", "2i", 0.1487, 0.7373, 0.9557], ["O", "2i", 0.1579, 0.7776, 0.7049], ["O", "2i", 0.1599, 0.4992, 0.4456], ["O", "2i", 0.23, 0.3882, 0.697], ["O", "2i", 0.464, 0.3479, 0.333], ["O", "2i", 0.506, 0.1064, 0.7967], ["Br", "2i", 0.2348, 0.9844, 0.4788], ["Br", "2i", 0.313, 0.2759, 0.016]], "relaxed_in": "r²SCAN", "starting_structure": "a calculated one from the Materials Project"}, "ground_state": {"method": "r²SCAN", "program": "our DFT code", "energy_above_hull_meV_per_atom": 0, "magnetic_order_without_4f_moments": "none"}, "notes_on_the_results": {"notes": ["Every transition is moved up by 0.77 eV, which makes the least direct gap 3.93 eV, as in HSE06. The band gap in HSE06 is 3.67 eV, and without phonons nothing is absorbed between the two.", "The transition across r²SCAN's least direct gap, at the zone-boundary point k = (0, 0.5, −0.5), is weak: its Kane energy 2|p|²/m is 0.02 eV, as a mean over polarisations. That is summed over the 2 transitions within about 0.03 eV of the lowest. The first transition at that point whose mean Kane energy is 1 eV or more lies 2.26 eV higher.", "Direct absorption that is under 1 per μm, but can still matter in a thick piece, begins at the least direct gap of 3.93 eV.", "The polarisations' onsets lie close together: their spread, from where one reaches 1 per μm to where all do, is 0.06 eV.", "Up to 11 eV, the mean ε₂, smoothed by 0.1 eV, has peaks of 5.5 at 6.8 eV and 5.3 at 8.5 eV.", "Spin–orbit coupling, which is left out, narrows the least direct gap by an estimated 0.08 eV, and may move the onsets by as much."]}, "run_times": {"this_property": ["Our DFT code, HSE06 single point with band energies (28 atoms, 24 k-points, bands at 4 k-points): 4.6 min on 32 vCPUs (AMD EPYC).", "Our DFT code, r²SCAN single point with independent-particle optics (28 atoms, 40 k-points, 20-point k-mesh for the optics, 249 bands, k·p interpolation between the k-points): 67 s on 16 vCPUs (AMD EPYC).", "Our DFT code, r²SCAN single point with independent-particle optics (28 atoms, 40 k-points, 1 k-point for the optics, 88 empty bands): 24 s on 16 vCPUs (AMD EPYC).", "Together these used 2.9 vCPU-hours."]}}